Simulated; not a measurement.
{"formula": "Sr2GeS4", "space_group": "P2_1/m", "property": "phonon spectrum", "method": {"name": "harmonic phonons by finite displacements in r²SCAN+rVV10", "program": "Our DFT code for the forces and phonopy 4.13 for the interpolation, with our own scripts for the force constants and sums", "known_error": "In our tests of r²SCAN, 11 of 136 crystals with a measured structure had an imaginary mode, and in 7 crystals whose lowest mode was at 20i to 73i cm⁻¹, VASP's lay within 9 cm⁻¹ of it."}, "notes": ["The force constants are from frozen waves at 8 distinct wavevectors, on a superlattice that is at least 13 Å across.", "The LO–TO splitting is from Born charges and ε∞ found by perturbation theory in our DFT code with r²SCAN.", "The optical frequencies at Γ are without the shift of the longitudinal modes.", "The zone's boundary is listed only where a wave doubles the cell.", "The dispersion's lines are in the reciprocal axes of the conventional cell, and run from Γ up to the wave that doubles the primitive cell. A point with * is interpolated, which is least sure for the lowest branches, and can make a real mode imaginary. At ζ = 0 the longitudinal modes have their shift for that direction.", "A negative frequency is an imaginary one.", "Wavevectors q are in the reciprocal axes of the conventional cell.", "The remaining notes are on the crystal's structure and ground state.", "The gap in r²SCAN+rVV10 is typically 20 to 30% too narrow, by our tests."], "caution": "Some of these results are doubtful; see the notes after them.", "values": {"has_imaginary_modes": true, "most_imaginary_frequency_cm-1": -43, "most_imaginary_at": "Γ", "highest_frequency_cm-1": 438, "optical_frequencies_at_gamma_cm-1": [-43, 32, 48, 75, 79, 84, 89, 92, 95, 98, 106, 115, 129, 134, 139, 143, 144, 148, 150, 163, 165, 173, 191, 191, 201, 202, 207, 235, 250, 261, 265, 379, 381, 392, 394, 395, 396, 414, 419], "highest_longitudinal_frequency_at_gamma_cm-1": 438, "frequencies_at_zone_boundary_cm-1": {"q = (1/2, 0, 1/2)": [-25, 33, 34, 37, 37, 55, 59, 72, 89, 91, 99, 102, 106, 106, 115, 120, 128, 134, 138, 144, 145, 153, 160, 181, 184, 189, 192, 199, 204, 214, 239, 245, 264, 269, 380, 384, 393, 394, 397, 405, 420, 428], "q = (1/2, 0, 0)": [-24, -11, 25, 52, 70, 70, 72, 72, 85, 88, 93, 98, 101, 103, 112, 116, 128, 134, 137, 142, 143, 154, 164, 175, 180, 188, 196, 204, 206, 219, 233, 250, 259, 279, 383, 386, 392, 395, 395, 397, 423, 429], "q = (0, 0, 1/2)": [-16, 21, 40, 56, 57, 58, 58, 73, 82, 95, 96, 99, 100, 109, 109, 114, 135, 138, 140, 147, 152, 155, 161, 167, 184, 188, 197, 198, 202, 204, 248, 250, 263, 269, 378, 383, 393, 394, 400, 410, 415, 435], "q = (0, 1/2, 0)": [43, 43, 54, 54, 62, 62, 76, 76, 89, 89, 95, 95, 106, 106, 123, 123, 133, 133, 144, 144, 157, 157, 166, 166, 195, 195, 205, 205, 221, 221, 237, 237, 245, 245, 378, 378, 394, 394, 402, 402, 422, 422], "q = (1/2, 1/2, 0)": [46, 46, 60, 60, 68, 68, 71, 71, 86, 86, 101, 101, 106, 106, 116, 116, 123, 123, 140, 140, 162, 162, 174, 174, 199, 199, 208, 208, 211, 211, 238, 238, 248, 248, 380, 380, 394, 394, 408, 408, 417, 417], "q = (0, 1/2, 1/2)": [47, 47, 54, 54, 71, 71, 77, 77, 88, 88, 96, 96, 106, 106, 123, 123, 127, 127, 144, 144, 158, 158, 167, 167, 199, 199, 203, 203, 218, 218, 237, 237, 245, 245, 377, 377, 397, 397, 401, 401, 423, 423], "q = (1/2, 1/2, 1/2)": [51, 51, 62, 62, 70, 70, 76, 76, 84, 84, 90, 90, 109, 109, 114, 114, 131, 131, 139, 139, 159, 159, 172, 172, 203, 203, 206, 206, 215, 215, 234, 234, 246, 246, 378, 378, 400, 400, 406, 406, 417, 417]}, "dispersion_cm-1": {"(ζ, 0, 0)": {"ζ = 0": [-43, 0, 0, 0, 32, 48, 75, 79, 84, 89, 95, 95, 98, 106, 115, 129, 134, 140, 143, 148, 150, 162, 165, 168, 173, 191, 191, 201, 207, 216, 236, 250, 261, 283, 379, 388, 392, 395, 395, 396, 414, 437], "ζ = 1/4*": [-38, 16, 25, 43, 51, 51, 73, 79, 80, 90, 93, 94, 99, 105, 115, 124, 134, 137, 139, 144, 150, 152, 166, 174, 178, 188, 194, 203, 206, 217, 233, 251, 260, 281, 381, 387, 392, 395, 395, 397, 418, 434], "ζ = 1/2": [-24, -11, 25, 52, 70, 70, 72, 72, 85, 88, 93, 98, 101, 103, 112, 116, 128, 134, 137, 142, 143, 154, 164, 175, 180, 188, 196, 204, 206, 219, 233, 250, 259, 279, 383, 386, 392, 395, 395, 397, 423, 429]}, "(0, ζ, 0)": {"ζ = 0": [0, 0, 0, 32, 47, 72, 75, 79, 84, 89, 92, 95, 98, 106, 115, 129, 134, 139, 144, 144, 148, 150, 163, 165, 174, 191, 201, 202, 207, 220, 235, 250, 261, 265, 379, 381, 394, 395, 396, 414, 415, 419], "ζ = 1/4*": [20, 30, 44, 44, 54, 71, 79, 82, 83, 88, 95, 96, 99, 107, 115, 130, 132, 136, 143, 148, 152, 156, 161, 163, 185, 193, 201, 205, 210, 222, 234, 246, 254, 257, 378, 380, 393, 395, 397, 409, 419, 420], "ζ = 1/2": [43, 43, 54, 54, 62, 62, 76, 76, 89, 89, 95, 95, 106, 106, 123, 123, 133, 133, 144, 144, 157, 157, 166, 166, 195, 195, 205, 205, 221, 221, 237, 237, 245, 245, 378, 378, 394, 394, 402, 402, 422, 422]}, "(0, 0, ζ)": {"ζ = 0": [-43, 0, 0, 0, 32, 48, 75, 79, 84, 89, 94, 95, 98, 106, 115, 129, 137, 143, 143, 148, 150, 150, 165, 173, 179, 191, 191, 201, 202, 207, 248, 250, 261, 271, 379, 382, 392, 395, 396, 413, 414, 435], "ζ = 1/4*": [-36, 23, 31, 38, 44, 49, 73, 78, 78, 85, 96, 98, 102, 108, 113, 122, 135, 141, 143, 149, 150, 152, 165, 172, 178, 190, 193, 201, 203, 204, 248, 250, 262, 270, 378, 382, 392, 394, 398, 412, 415, 435], "ζ = 1/2": [-16, 21, 40, 56, 57, 58, 58, 73, 82, 95, 96, 99, 100, 109, 109, 114, 135, 138, 140, 147, 152, 155, 161, 167, 184, 188, 197, 198, 202, 204, 248, 250, 263, 269, 378, 383, 393, 394, 400, 410, 415, 435]}}, "density_of_states": {"bin_width_cm-1": 25, "percent_of_modes": [1, 6, 9, 12, 9, 10, 8, 6, 9, 6, 4, 0, 0, 0, 0, 11, 7, 1], "percent_imaginary": 0.6}, "mean_frequency_cm-1": null, "zero_point_energy_meV_per_atom": null, "vibrational_entropy_J_per_K_mol_atoms": null, "isochoric_heat_capacity_J_per_K_mol_atoms": null}, "structure": {"cell": {"a": 6.69, "b": 6.666, "c": 8.205, "beta": 108.2}, "sites": [["Sr", "2e", 0.2213, 0.25, 0.0534], ["Sr", "2e", 0.2671, 0.25, 0.5676], ["Ge", "2e", 0.7745, 0.25, 0.2002], ["S", "2e", 0.5814, 0.25, 0.375], ["S", "2e", 0.5991, 0.25, 0.9236], ["S", "4f", 0.0048, 0.0048, 0.7395]], "relaxed_in": "r²SCAN+rVV10", "starting_structure": "a calculated one from the Materials Project"}, "ground_state": {"method": "r²SCAN+rVV10", "program": "our DFT code", "energy_above_hull_meV_per_atom": 0, "magnetic_order": "none"}, "notes_on_the_results": {"notes": ["There are imaginary modes at 4 of the 8 wavevectors that were calculated. The lowest calculated mode is 43i cm⁻¹ at Γ. It has 66% of its kinetic energy on S and 30% on Sr, and moves the atoms mostly along b. S moves furthest. So the crystal would distort at 0 K, unless zero-point motion prevents it. Heat can make such a structure stable, which harmonic phonons can't show.", "The sums over the modes don't count as values, since they need every mode to be real. With every imaginary mode, which is 0.6% of all, taken as a real one of the same size, the sums over the zone give a mean frequency of 187 cm⁻¹, a zero-point energy of 34.7 meV per atom, and at 298 K an entropy of 34.3 and a heat capacity of 22.8 J/(K·mol of atoms). The lowest gap in the spectrum runs from 224 to 231 cm⁻¹."]}, "run_times": {"this_property": ["Our DFT code, r²SCAN+rVV10 single point (14 atoms, 48 k-points): 19 s on 4 vCPUs (AMD EPYC).", "Our DFT code, r²SCAN+rVV10 single point, 109 runs: from 8 s (14 atoms, 48 k-points) to 36 s (28 atoms, 24 k-points) on 16 vCPUs, summing to 31 min.", "Our DFT code, r²SCAN DFPT permittivity and Born charges with their ground state (14 atoms, 48 k-points, further k-points of its own for the field's response): 23 s on 16 vCPUs (AMD EPYC).", "phonopy, phonon spectrum and thermal properties from given force constants (14 atoms): 7 s on 4 vCPUs (Intel Xeon).", "phonopy, phonon density of states from given force constants (14 atoms): 3 s on 4 vCPUs (Intel Xeon).", "phonopy, phonon dispersion from given force constants (14 atoms): 2 s on 4 vCPUs (Intel Xeon).", "Together these used 8.5 vCPU-hours."]}}